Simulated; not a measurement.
{"formula": "La6N3SeS2", "space_group": "C2/m", "property": "optical response and colour of a metal", "method": {"name": "r²SCAN", "program": "dft", "known_error": "In our tests on 21 metals, its reflectance near 633 nm missed the measured one by 4 percentage points in the median, but by 19 to 28 in copper, TiN and AuAl₂, and in an earlier test by 38 in VN."}, "notes": ["The spectrum is that of independent particles, without local fields or spin–orbit coupling. The free electrons' damping isn't calculated, but taken as 0.1 eV. The transitions between bands are smeared by 0.1 eV, and their lifetimes, which would smooth peaks and dips, are left out.", "A reflectance is a flat surface's at normal incidence, and the colour is that of its mirror reflection in daylight. They and ε are means over polarisations. The film is free-standing and has that mean ε, and the sunlight is AM1.5G. The sphere is far smaller than the wavelength, and a value for a range is a mean over photon energy. The dip is the lowest clear local minimum from 390 to 750 nm, and its place is only rough.", "r²SCAN misplaces the f levels of La, so the transitions from or to them are unreliable.", "The lowest plasmon is taken as the first energy at which ε₁ rises through zero with an ε₂ under 2, or under 5 if that zero is sharp. The strongest peak of energy loss can lie far higher."], "structure": {"cell": {"a": 17.581, "b": 3.905, "c": 8.114, "beta": 106.37}, "sites": [["La", "4i", 0.1592, 0, 0.1034], ["La", "4i", 0.1776, 0, 0.5643], ["La", "4i", 0.4911, 0, 0.7777], ["N", "2a", 0, 0, 0], ["N", "4i", 0.3322, 0, 0.6689], ["Se", "2c", 0, 0, 0.5], ["S", "4i", 0.3335, 0, 0.1672]], "relaxed_in": "r²SCAN", "starting_structure": "a calculated one from the Alexandria database"}, "values": {"unscreened_plasma_energy_of_free_electrons_eV": 3.43, "least_unscreened_plasma_energy_over_polarisations_eV": 3.06, "polarisation_of_plasmon_and_onset": "in the direction in which the crystal conducts best", "lowest_plasmon_eV": 1.84, "interband_onset_eV": null, "width_of_clear_window_above_plasmon_eV": 0.0, "reflectance_percent": {"450 nm": 21, "550 nm": 10, "633 nm": 6, "650 nm": 9}, "permittivity_at_633_nm": {"ε1": 1.3, "ε2": 1.2}, "dip_in_reflectance": {"wavelength_nm": 610, "reflectance_percent": 6}, "interband_ε2": {"0.5 eV": 4.8, "0.75 eV": 22, "1 eV": 11, "1.25 eV": 5.0, "1.5 eV": 2.5, "2 eV": 1.0, "3 eV": 3.8, "5 eV": 7.8}, "colour_CIELAB": {"L*": 37, "a*": 1, "b*": -25, "C*": 25}, "sunlight_absorbed_by_an_opaque_piece_percent": 60, "daylight_through_a_10_nm_film_percent": 88, "width_of_hyperbolic_range_eV": 0.0, "absorption_of_a_small_sphere_in_water_um2_per_um3": {"400 to 700 nm": 7.9, "700 to 1350 nm": 27}, "mean_interband_ε2_from_800_to_2500_nm": 10}, "ground_state": {"method": "r²SCAN", "program": "dft", "energy_above_hull_meV_per_atom": 17, "magnetic_order": "none"}, "notes_on_the_results": {"notes": ["The free electrons' plasma energy is 3.43 eV (3.7 at 43° from a, 3.5 along b and 3.1 at 26° from c). The plasmon is given for light polarised in the direction in which the crystal conducts best. With the transitions between bands, the lowest plasmon lies at 1.84 eV, where that polarisation's ε₁ rises through zero and ε₂, with the free electrons' part, is 1.4.", "Up to 8 eV, the mean ε₂ of the transitions between bands has local peaks of 22 at 0.8 eV, 3.9 at 3.1 eV, 8.5 at 4.9 eV and 9.6 at 7.1 eV. For light polarised in the direction in which the crystal conducts best, the ε₂ of the transitions between bands is already over 1 at 0.3 eV, the lowest energy that is looked at, so no onset is given. But it falls under 1 higher up. Counting only energies below 5 eV, it stays there longest from 1.98 eV, and that stretch ends at 2.54 eV. It is over 1 at the plasmon, so no clear window, in which it would stay under 1, opens there.", "Between 0.5 and 5 eV, a small sphere of it in water absorbs with its most prominent peak at 1.56 eV, where its cross-section for each volume is 61 μm² per μm³ and ε is −3.1 + 2.3i for the polarisation that absorbs most. The sphere's plasmon needs ε₁ near −3.5 and a small ε₂.", "From 7.21 eV to 7.46 eV, ε₁ is negative for one polarisation and positive for another, and that is the widest of several such stretches. But to count as hyperbolic it has to be larger in size than ε₂ in both, and no such range is 0.05 eV wide. Within that stretch it comes nearest at 7.33 eV, where ε is −0.97 + 9.1i along b and 1.0 + 9.4i at 35° from c."]}, "run_times": {"this_property": ["r²SCAN single point with independent-particle optics (12 atoms, 240 k-points, 120-point k-mesh for the optics, 203 bands, k·p interpolation between the k-points): 72 s on 16 vCPUs (AMD EPYC)."]}}